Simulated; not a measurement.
{"formula": "PbS", "space_group": "Fm-3m", "property": "point defect", "of": {"defect": "Pb on S's site"}, "method": {"name": "r²SCAN+rVV10 supercell at one k-point, searched from several starting structures in PBEsol, corrected for its size, and set against HSE06's band edges, with the energies of the states that are stable or nearly so from a larger supercell of 128 atoms", "program": "VASP 6.6.1, with our DFT code for the band edges and the permittivity, and pydefect 0.10.1 for the correction", "known_error": "This sort of defect wasn't checked systematically, but donors' levels deeper than 0.1 eV were 0.4 eV from measured ones on average, and anion vacancies' 0.6 eV; formation energies were 0.5 eV off for Schottky and Frenkel pairs, nearly all in halides, and a like calculation of neutral oxygen vacancies was 0.8 eV off; those tests had no larger supercell."}, "notes": ["Charges from +4 to −2 were calculated, in a supercell of 54 atoms whose images lie 12.6 Å apart. There, at one mean-value k-point, away from Γ, VASP relaxed 23 defect structures with PBEsol, and then, with r²SCAN+rVV10, the best at each charge that the defect held. A relaxation stops, often at its first step in the second functional, once it is predicted to gain under 4 meV more in the first or 8 meV in the second, and that gain is counted. One that runs out of steps may have up to 50 meV left. The size correction (after Kumagai and Oba) uses a static permittivity of over 200.", "The remaining notes are on the crystal's structure and ground state.", "The ground state's two gaps alone don't show whether spin–orbit coupling has inverted the bands.", "Without spin–orbit coupling, the gap in r²SCAN+rVV10 of a compound of Pb, Bi or Po can be far wider than the real one, as it is in PbTe and Bi₂Te₃.", "With spin–orbit coupling a gap in r²SCAN+rVV10 is usually too narrow, unless the bands are inverted, so it needn't be nearer the real one than the gap without."], "caution": "Some of these results are doubtful; see the notes after them.", "structure": {"cell": {"a": 5.941}, "sites": [["Pb", "4a", 0, 0, 0], ["S", "4b", 0.5, 0.5, 0.5]], "relaxed_in": "r²SCAN+rVV10", "starting_structure": "a measured one from the Crystallography Open Database"}, "values": {"host_band_gap_eV": 0.81, "stable_charges": [4, 0, -1], "further_charges_may_be_stable": true, "transition_levels": [{"charges": "+4/0", "above_valence_band_eV": 0.32, "below_conduction_band_eV": 0.49}, {"charges": "0/-1", "above_valence_band_eV": 0.46, "below_conduction_band_eV": 0.35}], "formation_energy_with_fermi_level_at_valence_band_top_eV": {"+4": 0.9, "+3": 1.47, "+2": 1.69, "+1": 1.91, "0": 2.18, "-1": 2.64}, "formation_energy_with_fermi_level_in_mid_gap_eV": 2.18, "growth_for_these_energies": {"favours_the_defect": "most", "chemical_potentials_from_elements_at_0_K_eV": {"Pb": 0.0, "S": -1.34}, "in_equilibrium_with": ["elemental Pb"]}, "opposite_growth": {"chemical_potentials_from_elements_at_0_K_eV": {"Pb": -1.34, "S": 0.0}, "in_equilibrium_with": ["elemental S"], "adds_to_formation_energy_eV": 2.69}, "unpaired_electrons": {"+4": 0, "0": 2, "-1": 1}, "capture_of_a_carrier": {"charge_before": -1, "captures": "hole", "zero_phonon_line_eV": 0.46, "relaxation_energy_eV": 0.36, "mean_phonon_energy_meV": 17, "huang_rhys_factor": 21.0, "classical_barrier_to_nonradiative_capture_eV": 0.01, "emission_peak_if_radiative_eV": null, "emission_width_at_300_K_eV": null}}, "ground_state": {"method": "r²SCAN+rVV10", "program": "our DFT code", "energy_above_hull_meV_per_atom": 0, "magnetic_order": "none"}, "notes_on_the_results": {"notes": ["Aligned by the mean electrostatic potential, HSE06's valence-band top lies 0.16 eV below r²SCAN+rVV10's, and its conduction-band bottom 0.06 eV above r²SCAN+rVV10's, whose gap is 0.59 eV with the supercell's settings. These values leave out spin–orbit coupling, which narrows the ground state's gap by 0.48 eV. Unless it is said below, a deep level stays put while those edges move, so its depth changes by that edge's shift.", "With r²SCAN+rVV10, VASP also relaxed the states that are stable or nearly so in a larger supercell, of 128 atoms whose images lie 16.8 Å apart, and corrected them likewise. That changed their energies by −0.07 eV at +4, +0.06 eV at +3, +0.32 eV at +2, +0.28 eV at +1, +0.14 eV at 0 and +0.02 eV at −1. The results include those changes, while the structures, the relaxation that follows a capture and any other state's energy are the first cell's. Counting from the valence-band top, the first cell alone gave (+4/+2) at 0.20 eV; (+2/+1) at 0.26 eV; (+1/0) at 0.41 eV; (0/−1) at 0.58 eV. A still larger cell might move (0/−1) and the formation energy by up to as much again, either way.", "The level (+4/0) takes more than one electron at once (negative U), and there the charge +3 lies 0.25 eV higher, +2 lies 0.15 eV higher and +1 lies 0.05 eV higher.", "At a charge of −1, with one unpaired electron, it has 6 Pb at 3.00 to 3.03 Å, where S had 6 Pb at 2.97 Å. At a charge of 0, with two unpaired electrons and 33% of the atoms' spin on one Pb, it has 6 Pb at 3.04 to 3.12 Å, where S had 6 Pb at 2.97 Å. At a charge of +4, it has 3 S at 2.70 to 2.77 Å and 3 Pb at 3.04 to 3.11 Å, where S had 6 Pb at 2.97 Å, and lies 1.9 Å off the site.", "At a charge of +2 it or the atoms near it can rearrange, but the best such structure that was found misses being stable by 0.15 eV where it comes nearest: it has 2 S at 2.72 Å and 3 Pb at 2.94 to 3.25 Å, where S had 6 Pb at 2.97 Å, and lies 1.7 Å off the site, and one Pb atom has moved 1.5 Å away from the defect's site.", "At a charge of −1 the defect can capture a hole from the valence-band top, which frees 0.46 eV. The atoms then move, by 4.2 amu^½ Å in mass-weighted distance, and give 0.36 eV to phonons, so the emission peaks at 0.09 eV. Of that relaxation, 0.12 eV is the correction for the cell's size, mostly for the ions' polarisation beyond it. The motion and its forces are only those within the cell. By the forces that set off that motion, the phonons' mean energy is 17 meV, and so the Huang–Rhys factor is 21. That makes the band 0.19 eV wide at half its height in the cold, and 0.33 eV at 300 K. The two states' parabolas cross 0.01 eV up, which is the classical barrier to capture without light. Any error in HSE06's gap passes into these energies. Stiff modes rule the phonons' mean energy, so the Huang–Rhys factor is a lower bound. By these energies so much of what the capture frees goes to phonons that it would hardly give light, so its peak and width are only for information. In our tests in GaN, this method's emission peaks were 0.15 to 0.9 eV too low.", "These further numbers aren't settled. A state at a charge of −2 isn't counted, since a carrier is too loosely held for this method to be trusted on its energy. If it is counted, then by r²SCAN+rVV10's own states, at +4, +3, +2, +1, 0, −1 and −2, (−1/−2) lies 0.07 eV below the conduction-band bottom. A carrier in a wide orbital is counted from its band edge there, and moves with it from r²SCAN to HSE06. The energy of so spread an electron depends on the cell. At its one k-point, the perfect crystal's lowest empty level lies 0.33 eV above the conduction-band bottom.", "No charge more positive than +4 was calculated, though it may reach one, so a level may be missing, and the formation energy too high. Each charge's spin was chosen in PBEsol, at a k-point that splits degenerate levels, so a higher one may be the true one. Only the nearest neighbours are listed, so longer bonds may be left out."]}, "run_times": {"this_property": ["Our DFT code, r²SCAN single point, 2 runs (2 atoms): 3 s (6×6×6 k-mesh) and 3 s (9×9×9 k-mesh) on 4 vCPUs.", "Our DFT code, r²SCAN single point with band energies, 3 runs (2 atoms): from 2 s (432 k-points, bands at 12 k-points) to 4 s (7×7×7 k-mesh, bands at 4 k-points) on 4 vCPUs (AMD EPYC), summing to 10 s.", "Our DFT code, HSE06 single point with band energies (2 atoms, 7×7×7 k-mesh, bands at 1 k-point): 10 s on 16 vCPUs (AMD EPYC).", "Our DFT code, r²SCAN DFPT Γ-point phonons, permittivity and Born charges with their ground state (2 atoms, 9×9×9 k-mesh, 9×9×9 k-mesh for the density and further k-points of its own for the field's response): 24 s on 4 vCPUs (AMD EPYC).", "Our DFT code, r²SCAN DFPT Γ-point phonons with their ground state (2 atoms, 14×14×14 k-mesh): 8 s on 16 vCPUs (AMD EPYC).", "pydefect, finite-size charge corrections, 30 runs: 2 to 3 s each on 4 vCPUs, summing to 70 s.", "Its runs, timed or not, include those on the perfect crystal, and any on an element, but not those behind its hull of competing phases."]}}